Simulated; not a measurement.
{"formula": "Rb2K2CdAs2", "space_group": "R-3m", "property": "effective masses", "method": {"name": "r²SCAN+rVV10 without spin–orbit coupling or phonons, as the bare bands' conductivity masses, averaged over each edge's carriers at 300 K", "program": "The DFT code and BoltzTraP2 26.3.1", "known_error": "In our tests against HSE06 with spin–orbit coupling, r²SCAN's mean masses were 8% off for the electrons of 12 semiconductors and 13% off for the holes of nine, which were mostly too light."}, "notes": ["A carrier's mass is the harmonic mean over directions.", "The distance to the next band is the least at one k-point, among the states within 0.1 eV of the edge.", "Coordinates of k are in the reciprocal axes of the conventional cell."], "caution": "The crystal's structure or ground state is in some doubt; see the notes after the results.", "values": {"electron_mass_mₑ": 0.27, "electron_masses_by_direction_mₑ": {"in the ab plane": 0.28, "along c": 0.25}, "electron_density_of_states_mass_mₑ": 0.26, "effective_density_of_conduction_states_at_300_K_per_cm3": 3.4e+18, "conduction_bottom_at": "Γ", "distance_to_the_next_conduction_band_eV": 1.96, "hole_mass_mₑ": 2.6, "hole_masses_by_direction_mₑ": {"in the ab plane": 2.3, "along c": 3.8}, "hole_density_of_states_mass_mₑ": 5.9, "effective_density_of_valence_states_at_300_K_per_cm3": 3.6e+20, "valence_top_at": "zone-boundary point k = (0.5, 0, 0.5)", "distance_to_the_next_valence_band_eV": 0.07}, "structure": {"cell": {"a": 5.818, "c": 28.622}, "sites": [["Rb", "6c", 0, 0, 0.2073], ["K", "6c", 0, 0, 0.388], ["Cd", "3a", 0, 0, 0], ["As", "6c", 0, 0, 0.0865]], "relaxed_in": "r²SCAN+rVV10", "starting_structure": "a calculated one from the Open Quantum Materials Database"}, "ground_state": {"method": "r²SCAN+rVV10", "program": "dft", "energy_above_hull_meV_per_atom": 1, "magnetic_order": "none"}, "notes_on_the_results": {"notes": ["The remaining notes are on the crystal's structure and ground state.", "At its size, the gap in r²SCAN+rVV10 is typically 20 to 40% too narrow, by our tests, and can be under half the real one."]}, "run_times": {"this_property": ["r²SCAN+rVV10 single point with band energies, 2 runs (7 atoms, 108 k-points): 8 s (bands at 28 k-points) and 9 s (bands at 34 k-points) on 4 vCPUs (AMD EPYC).", "r²SCAN+rVV10 single point with band energies, 4 runs (7 atoms, 108 k-points): from 7 s (bands at 173 k-points) to 20 s (bands at 320 k-points) on 16 vCPUs, summing to 48 s.", "BoltzTraP2, band interpolation and Boltzmann transport (7 atoms, 3 bands, 316 irreducible k-points): 12 s on 4 vCPUs (AMD EPYC).", "Together these used 15 vCPU-minutes."]}}